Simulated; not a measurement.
{"formula": "RbK2LiPb4", "space_group": "Cmcm", "property": "refractive index and optical absorption", "method": {"name": "r²SCAN with spin–orbit coupling, by independent particles, with the shift that would give HSE06's gap without the coupling, and without excitons, local fields or phonons", "program": "dft", "known_error": "In our tests it missed 15 measured gaps of compounds of Tl, Pb or Bi by 0.4 eV on average, mostly too low, and eight refractive indices were 4% too high."}, "notes": ["Each transition is smeared by 0.1 eV, which limits how well an onset is placed.", "The remaining notes are on the crystal's structure and ground state.", "Without spin–orbit coupling, the gap in r²SCAN of a compound of Pb, Bi or Po can be far wider than the real one, as it is in PbTe and Bi₂Te₃."], "structure": {"cell": {"a": 7.062, "b": 16.041, "c": 10.547}, "sites": [["Rb", "4c", 0, 0.2217, 0.25], ["K", "8f", 0, 0.3873, 0.5402], ["Li", "4a", 0, 0, 0], ["Pb", "8f", 0, 0.1701, 0.6056], ["Pb", "8g", 0.2263, 0.9663, 0.25]], "relaxed_in": "r²SCAN", "starting_structure": "a calculated one, made by putting other elements into a structure from the Materials Project or the Crystallography Open Database and relaxing it with the learned potential PET-OMat"}, "values": {"refractive_index_at_long_wavelengths": 3.93, "electronic_permittivity": 15.4, "refractive_index_at_589_nm": 3.06, "refractive_index_at_589_nm_by_polarisation": {"along a": 2.65, "along b": 3.52, "along c": 3.01}, "birefringence_at_long_wavelengths": 0.834, "birefringence_at_589_nm": 0.863, "abbe_number": null, "onset_of_direct_absorption_at_1_per_μm_eV": 0.63, "onset_above_band_gap_eV": 0.15, "onset_of_direct_absorption_at_10_per_μm_eV": 1.04, "direct_absorption_at_589_nm_per_μm": 42, "efficiency_of_an_ideal_solar_cell_0.5_μm_thick_by_direct_absorption_percent": 12.3}, "ground_state": {"method": "r²SCAN", "program": "dft", "energy_above_hull_meV_per_atom": 0, "magnetic_order": "none"}, "notes_on_the_results": {"notes": ["Every transition is moved up by 0.04 eV, which without the coupling would make the least direct gap 0.72 eV, as in HSE06. The coupling narrows r²SCAN's least direct gap by 0.10 eV, to 0.58 eV, which the shift makes 0.62 eV. It widens r²SCAN's band gap by 0.09 eV, and the same change turns the 0.38 eV in HSE06 into 0.48 eV.", "Some polarisation reaches 1 per μm at 0.62 eV, and at 0.83 eV all of them do, a spread of 0.21 eV. By axis, it is first reached at 0.62 eV along a, 0.83 eV along b and 0.71 eV along c.", "Up to 8 eV, the mean ε₂, smoothed by 0.1 eV, has a peak of 17 at 1.4 eV.", "Light of 589 nm lies above the direct gap, so the index there is the real part of a complex one, which we haven't tested and which can change fast with the wavelength. The mean index doesn't rise from 656 nm to 486, where it is 3.32 and 2.76, so it has no Abbe number.", "Sunlight (AM1.5G) offers 66.8 mA/cm² above the band gap of 0.48 eV, of which a film 500 nm thick on a mirror, with no reflection at its front, absorbs 60.8 by direct transitions. With only the radiative loss of a perfect absorber with that gap, a film's efficiency would be 12.3%.", "Without the coupling, by the same functional and shift, absorption would reach 1 per μm at 0.72 eV, which is 0.34 eV above its band gap of 0.38 eV; the spread between polarisations would be 0.20 eV; at 589 nm the absorption would be 49 per μm and the index 3.86; a film's efficiency would be 7.7%.", "The onsets share the error of HSE06's gap. In our tests on 27 semiconductors to which it gave under 1 eV, HSE06 missed the measured gap by 0.2 eV on average."]}, "run_times": {"this_property": ["r²SCAN single point, 2 runs (16 atoms): 18 s (24 k-points) and 34 s (72 k-points) on 4 vCPUs (Intel Xeon).", "HSE06 single point with band energies, 2 runs (16 atoms, 36 k-points): 51 s (bands at 1 k-point) and 62 s (bands at 4 k-points) on 32 vCPUs (Intel Xeon).", "r²SCAN+SOC single point with band energies (16 atoms, 24 k-points, with a search for the band edges over many further k-points): 35 s on 16 vCPUs (Intel Xeon).", "r²SCAN+SOC ground state and band symmetries (16 atoms, 4×4×4 k-mesh): 6.1 min on 16 vCPUs (Intel Xeon).", "r²SCAN+SOC single point with independent-particle optics (16 atoms, 108 k-points, 864-point k-mesh for the optics, 374 bands): 22 min on 16 vCPUs (Intel Xeon).", "r²SCAN single point with independent-particle optics (16 atoms, 108 k-points, 864-point k-mesh for the optics, 187 bands): 2.7 min on 16 vCPUs (Intel Xeon).", "r²SCAN single point with independent-particle optics (16 atoms, 72 k-points, 36-point k-mesh for the optics, 187 bands, k·p interpolation between the k-points): 3.4 min on 4 vCPUs (Intel Xeon).", "Together these used 9.7 vCPU-hours."]}}